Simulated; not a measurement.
{"material": "P2₁3 CoSi(110) on Pm-3m Cu₃Au(110)", "family": "joints between two conductors", "design": {"substrate": "Cu3Au", "film": "CoSi", "fit": 1}, "method": "One abrupt interface between two stoichiometric slabs in vacuum, at 0 K, with the film strained to the substrate. Indices are on the axes of each space group's standard setting. Each crystal was relaxed beforehand in r²SCAN+rVV10 in VASP. The learned potential PET-MAD ranked its faces and endings, and with D3 chose the arrangement, and but for magnetic metals and some other magnets set the film's thinning and inner displacements and each slab's far face, which DFT holds as they are. r²SCAN+rVV10 in our DFT code (PAW, 480 eV, dipole correction) relaxed up to 6 Å on each side of the interface, and the same atoms of each slab alone, for up to three pairs of endings. The values are those of the pair with the highest work of separation less the cost of its two cuts, which is the potential's less what the bare slabs gain in DFT.", "check_against_measurements": {"summary": "The works were compared with published values for 30 pairs. The 6 pairs of solid elements, whose values rest on estimated surface energies, were 0.27 J/m² off (root mean square), but the 24 of a metal on a carbide, nitride or boride, mostly measured as liquid drops and then raised by 28% (the median by which the solid metals' calculated surface energies exceed their liquids' measured surface tensions), were 1.3 J/m² too high on average, and their differences hardly beat predicting none (1.15 against 1.26 J/m²). The work functions of 41 faces, nearly all of elements, were 0.31 eV off, and 0.11 eV too low on average. Works between other compounds, and the distance, are unchecked. About a fifth of the library was added after this comparison: most of its magnets, ordered alloys and semimetals, every crystal of over 24 atoms, and those with Pr, Nd or a noble gas.", "properties": {"work of separation": {"bar": "missed, with an error in a change of 1.18 J/m², against a bar of 0.45 and 1.44 for predicting no change", "least_change_taken_as_resolved": "1.45 J/m²"}, "contact potential": {"bar": "missed, with an error in a change of 0.41 eV, against a bar of 0.30 and 0.82 for predicting no change", "least_change_taken_as_resolved": "0.45 eV"}}}, "warnings": ["Nothing tests how far the two crystals would react in time, or whether this interface could be grown. Other faces, endings or oxygen contents can give very different values."], "caution": "Some of these results are doubtful; see the notes after them.", "substrate": {"formula": "Cu3Au", "space_group": "Pm-3m", "lattice_lengths_A": [3.726, 3.726, 3.726], "face": "(110)", "cells_in_the_ending": 1, "outer_planes_before_relaxing": "Cu₂, CuAu at 1.3 Å, Cu₂ at 2.6 Å", "on_the_relaxed_bare_face": "each element's outermost atom lies at a depth of 0.0 Å for Cu and 1.1 Å for Au", "bare_work_function_eV": 4.51}, "film": {"formula": "CoSi", "space_group": "P2_13", "lattice_lengths_A": [4.376, 4.376, 4.376], "face": "(110)", "cells_in_the_ending": 1, "outer_planes_before_relaxing": "Si, CoSi at 0.6 Å, Co₂ at 1.4 Å, CoSi at 2.1 Å", "on_the_relaxed_bare_face": "each element's outermost atom lies at a depth of 0.0 Å for Si and 0.6 Å for Co", "note": "The lattice lengths are the unstrained crystal's, and the bare levels the strained film's.", "bare_work_function_eV": 5.05}, "fit": "3 cells of CoSi(110) on 4 of Cu₃Au(110), with [1-11] along [001], in 78.5 Å² and 176 atoms; the film is strained by −1.7% and −1.7% in the plane and +1.5% along its normal", "values": {"work_of_separation_J_per_m2": 2.89, "shortest_distance_across_A": 2.26, "contact_potential_eV": 0.55}, "standard_errors": {}, "definitions": {"work_of_separation_J_per_m2": "The energy to part the interface into two relaxed slabs, with the film still strained.", "shortest_distance_across_A": "The shortest distance between an atom of the substrate and one of the film.", "contact_potential_eV": "The film's work function less the substrate's, on the bare faces that join."}, "search": ["the learned potential PET-MAD, with D3's dispersion, relaxed 32 placings of 2 pairs of endings, and has a work of separation of 3.24 J/m² for this one", "Cu₃Au ends, before relaxing and in one cell of its face, in Cu₂, CuAu at 1.3 Å, Cu₂ at 2.6 Å", "CoSi ends, before relaxing and in one cell of its face, in Si, CoSi at 0.6 Å, Co₂ at 1.4 Å, CoSi at 2.1 Å", "CoSi is chiral, and the search may have laid it in either hand"], "other_endings": ["in the same DFT with Cu₃Au ending in CuAu, Cu₂ at 1.3 Å, CuAu at 2.6 Å, which ranks 0.22 J/m² behind: contact potential +0.24 eV and work of separation 2.66 J/m², with a bare work function of 4.81 eV for Cu₃Au and Si–Au nearest across (its joined cell's furthest atom, of Cu, moved 1.08 Å)"], "bonding": "shortest distance across 2.26 Å (Si–Cu, the film's atom first); contacts within 1.17 times their covalent radii and 0.7 Å of both atoms' shortest: Si–Cu 22.9 per nm² at 2.26–2.84 Å, Co–Cu 20.4 per nm² at 2.40–2.94 Å, Si–Au 2.5 per nm² at 2.47–2.82 Å, Co–Au 1.3 per nm² at 2.97 Å", "structure": {"cell_A": [[7.452, 0.0, 0.0], [0.0, 10.539, 0.0], [0.0, 0.0, 38.4]], "symbols": "Cu Au Cu Cu Cu Au Cu Cu Cu Au Cu Cu Cu Au Cu Cu Cu Au Cu Cu Cu Au Cu Cu Cu Au Cu Cu Cu Au Cu Cu Cu Au Cu Cu Cu Au Cu Cu Cu Au Cu Cu Cu Au Cu Cu Cu Au Cu Cu Cu Au Cu Cu Cu Au Cu Cu Cu Au Cu Cu Cu Au Cu Cu Cu Au Cu Cu Cu Au Cu Cu Cu Au Cu Cu Si Co Si Co Co Co Si Si Si Co Si Co Co Co Si Si Si Co Si Co Co Co Si Si Si Co Si Co Co Co Si Si Si Co Si Co Co Co Si Si Si Co Si Co Co Co Si Si Si Co Si Co Co Co Si Si Si Co Si Co Co Co Si Si Si Co Si Co Co Co Si Si Si Co Si Co Co Co Si Si Si Co Si Co Co Co Si Si Si Co Si Co Co Co Si Si", "substrate_atoms": 80, "positions_from_the_learned_potential_A": [[7.45, 10.54, 6.81], [0.0, 2.63, 6.74], [1.86, 3.95, 8.0], [1.86, 1.32, 8.0], [7.44, 2.63, 9.35], [0.0, 10.54, 9.37], [1.86, 1.32, 10.65], [1.86, 3.95, 10.65], [0.0, 0.0, 11.96], [0.0, 2.63, 11.96], [1.86, 3.95, 13.28], [1.86, 1.32, 13.28], [7.44, 2.6, 14.58], [0.03, 10.53, 14.69], [1.92, 1.33, 15.94], [1.83, 3.89, 15.76], [0.96, 10.46, 17.89], [7.43, 2.45, 17.21], [1.73, 4.32, 18.09], [2.17, 1.87, 18.74], [7.45, 5.27, 6.81], [0.0, 7.9, 6.74], [1.86, 9.22, 8.0], [1.86, 6.59, 8.0], [7.44, 7.9, 9.35], [0.0, 5.27, 9.37], [1.86, 6.59, 10.65], [1.86, 9.22, 10.65], [0.0, 5.27, 11.96], [0.0, 7.9, 11.96], [1.86, 9.22, 13.28], [1.86, 6.59, 13.28], [0.06, 7.9, 14.6], [0.02, 5.29, 14.53], [1.83, 6.55, 16.15], [1.94, 9.17, 15.97], [7.25, 5.21, 17.04], [7.37, 8.15, 17.18], [2.2, 8.6, 19.04], [0.7, 6.52, 18.83], [3.72, 10.54, 6.81], [3.73, 2.63, 6.74], [5.59, 3.95, 8.0], [5.59, 1.32, 8.0], [3.72, 2.63, 9.35], [3.73, 10.54, 9.37], [5.59, 1.32, 10.65], [5.59, 3.95, 10.65], [3.73, 0.0, 11.96], [3.73, 2.63, 11.96], [5.59, 3.95, 13.28], [5.59, 1.32, 13.28], [3.72, 2.63, 14.55], [3.7, 10.53, 14.59], [5.54, 1.29, 15.86], [5.63, 3.92, 15.81], [3.52, 0.04, 17.43], [3.82, 2.76, 17.13], [5.78, 3.86, 18.65], [4.83, 1.41, 19.1], [3.72, 5.27, 6.81], [3.73, 7.9, 6.74], [5.59, 9.22, 8.0], [5.59, 6.59, 8.0], [3.72, 7.9, 9.35], [3.73, 5.27, 9.37], [5.59, 6.59, 10.65], [5.59, 9.22, 10.65], [3.73, 5.27, 11.96], [3.73, 7.9, 11.96], [5.59, 9.22, 13.28], [5.59, 6.59, 13.28], [3.65, 7.87, 14.65], [3.71, 5.28, 14.61], [5.59, 6.62, 15.86], [5.53, 9.17, 15.72], [3.77, 5.34, 17.26], [3.91, 7.96, 17.34], [6.01, 10.31, 17.8], [5.62, 6.31, 18.42], [4.85, 1.54, 31.66], [0.7, 7.13, 31.08], [7.35, 9.22, 31.12], [0.74, 0.67, 30.44], [5.65, 10.41, 30.25], [1.75, 8.99, 29.51], [6.5, 1.96, 29.73], [7.41, 7.57, 28.99], [7.38, 10.22, 28.62], [5.66, 8.86, 28.01], [4.92, 0.43, 28.04], [5.67, 2.48, 27.36], [0.69, 8.64, 27.11], [6.71, 0.22, 26.47], [1.5, 0.22, 26.47], [4.92, 9.33, 25.89], [4.92, 1.43, 25.5], [0.7, 7.1, 24.92], [7.4, 9.22, 24.91], [0.69, 0.72, 24.27], [5.66, 10.39, 24.01], [1.74, 8.99, 23.4], [6.46, 1.98, 23.34], [7.42, 7.56, 22.78], [7.39, 10.22, 22.37], [5.65, 8.87, 21.8], [4.91, 0.47, 21.71], [5.69, 2.51, 21.15], [0.66, 8.63, 20.96], [6.72, 0.22, 20.24], [1.53, 0.14, 20.21], [4.82, 9.42, 19.6], [7.33, 5.05, 31.66], [3.18, 0.1, 31.08], [2.38, 2.19, 31.12], [3.22, 4.19, 30.44], [0.68, 3.39, 30.25], [4.23, 1.97, 29.51], [1.53, 5.47, 29.73], [2.44, 0.55, 28.99], [2.41, 3.2, 28.62], [0.69, 1.83, 28.01], [7.41, 3.94, 28.04], [0.7, 5.99, 27.36], [3.18, 1.61, 27.11], [1.74, 3.73, 26.47], [3.99, 3.73, 26.47], [7.4, 2.31, 25.89], [7.41, 4.94, 25.5], [3.18, 0.08, 24.92], [2.43, 2.19, 24.92], [3.19, 4.24, 24.28], [0.69, 3.36, 24.03], [4.23, 1.98, 23.38], [1.5, 5.49, 23.35], [2.44, 0.53, 22.79], [2.43, 3.18, 22.44], [0.68, 1.83, 21.84], [7.36, 3.98, 21.72], [0.74, 5.99, 21.2], [3.13, 1.6, 20.99], [1.76, 3.72, 20.4], [3.98, 3.61, 20.12], [7.44, 2.32, 19.68], [2.36, 8.56, 31.66], [5.66, 3.62, 31.08], [4.87, 5.7, 31.12], [5.71, 7.7, 30.44], [3.17, 6.9, 30.25], [6.72, 5.48, 29.51], [4.02, 8.98, 29.73], [4.92, 4.06, 28.99], [4.89, 6.71, 28.62], [3.17, 5.35, 28.01], [2.44, 7.45, 28.04], [3.18, 9.5, 27.36], [5.66, 5.12, 27.11], [4.22, 7.24, 26.47], [6.47, 7.24, 26.47], [2.44, 5.82, 25.89], [2.44, 8.46, 25.5], [5.67, 3.59, 24.91], [4.92, 5.71, 24.91], [5.67, 7.75, 24.26], [3.18, 6.88, 24.02], [6.7, 5.48, 23.37], [3.98, 9.01, 23.35], [4.93, 4.06, 22.75], [4.91, 6.72, 22.36], [3.19, 5.36, 21.84], [2.42, 7.48, 21.73], [3.2, 9.51, 21.19], [5.6, 5.14, 20.9], [4.21, 7.33, 20.25], [6.47, 7.26, 20.31], [2.66, 5.78, 19.68]], "relaxed_positions_A": [[7.45, 10.54, 6.81], [0.0, 2.63, 6.74], [1.86, 3.95, 8.0], [1.86, 1.32, 8.0], [7.44, 2.63, 9.35], [0.0, 10.54, 9.37], [1.86, 1.32, 10.65], [1.86, 3.95, 10.65], [0.0, 0.0, 11.96], [0.0, 2.63, 11.96], [1.86, 3.95, 13.28], [1.86, 1.32, 13.28], [7.44, 2.6, 14.61], [0.05, 10.52, 14.73], [1.91, 1.32, 15.95], [1.83, 3.88, 15.77], [0.97, 10.46, 17.9], [7.42, 2.45, 17.25], [1.76, 4.32, 18.11], [2.17, 1.87, 18.76], [7.45, 5.27, 6.81], [0.0, 7.9, 6.74], [1.86, 9.22, 8.0], [1.86, 6.59, 8.0], [7.44, 7.9, 9.35], [0.0, 5.27, 9.37], [1.86, 6.59, 10.65], [1.86, 9.22, 10.65], [0.0, 5.27, 11.96], [0.0, 7.9, 11.96], [1.86, 9.22, 13.28], [1.86, 6.59, 13.28], [0.06, 7.9, 14.61], [0.02, 5.29, 14.54], [1.84, 6.53, 16.17], [1.96, 9.16, 15.99], [7.25, 5.19, 17.06], [7.38, 8.15, 17.2], [2.16, 8.56, 19.09], [0.7, 6.5, 18.85], [3.72, 10.54, 6.81], [3.73, 2.63, 6.74], [5.59, 3.95, 8.0], [5.59, 1.32, 8.0], [3.72, 2.63, 9.35], [3.73, 10.54, 9.37], [5.59, 1.32, 10.65], [5.59, 3.95, 10.65], [3.73, 0.0, 11.96], [3.73, 2.63, 11.96], [5.59, 3.95, 13.28], [5.59, 1.32, 13.28], [3.72, 2.63, 14.55], [3.69, 10.53, 14.61], [5.54, 1.28, 15.87], [5.63, 3.91, 15.83], [3.54, 0.05, 17.44], [3.82, 2.76, 17.14], [5.75, 3.86, 18.69], [4.81, 1.42, 19.15], [3.72, 5.27, 6.81], [3.73, 7.9, 6.74], [5.59, 9.22, 8.0], [5.59, 6.59, 8.0], [3.72, 7.9, 9.35], [3.73, 5.27, 9.37], [5.59, 6.59, 10.65], [5.59, 9.22, 10.65], [3.73, 5.27, 11.96], [3.73, 7.9, 11.96], [5.59, 9.22, 13.28], [5.59, 6.59, 13.28], [3.65, 7.87, 14.67], [3.71, 5.28, 14.64], [5.6, 6.63, 15.87], [5.53, 9.19, 15.75], [3.8, 5.34, 17.29], [3.91, 7.98, 17.39], [6.01, 10.34, 17.84], [5.65, 6.33, 18.44], [4.85, 1.54, 31.75], [0.7, 7.14, 31.16], [7.36, 9.22, 31.21], [0.74, 0.68, 30.52], [5.65, 10.42, 30.34], [1.75, 9.0, 29.59], [6.5, 1.96, 29.81], [7.41, 7.58, 29.07], [7.38, 10.23, 28.71], [5.66, 8.87, 28.1], [4.93, 0.44, 28.13], [5.67, 2.48, 27.45], [0.69, 8.64, 27.2], [6.71, 0.22, 26.55], [1.51, 0.22, 26.55], [4.92, 9.34, 25.98], [4.92, 1.44, 25.59], [0.7, 7.1, 24.99], [7.39, 9.23, 24.99], [0.7, 0.73, 24.34], [5.65, 10.4, 24.06], [1.73, 9.0, 23.45], [6.47, 1.98, 23.41], [7.42, 7.57, 22.85], [7.39, 10.23, 22.43], [5.65, 8.87, 21.82], [4.91, 0.47, 21.77], [5.7, 2.51, 21.19], [0.64, 8.63, 21.0], [6.72, 0.21, 20.28], [1.52, 0.13, 20.24], [4.81, 9.43, 19.63], [7.34, 5.06, 31.75], [3.18, 0.11, 31.16], [2.39, 2.2, 31.21], [3.23, 4.19, 30.52], [0.69, 3.39, 30.34], [4.23, 1.98, 29.59], [1.54, 5.48, 29.81], [2.44, 0.55, 29.07], [2.41, 3.2, 28.71], [0.69, 1.84, 28.1], [7.41, 3.95, 28.13], [0.7, 6.0, 27.45], [3.18, 1.62, 27.2], [1.74, 3.74, 26.55], [3.99, 3.74, 26.55], [7.41, 2.31, 25.98], [7.41, 4.95, 25.59], [3.19, 0.08, 24.99], [2.43, 2.2, 24.99], [3.19, 4.25, 24.35], [0.68, 3.37, 24.08], [4.23, 1.98, 23.42], [1.5, 5.49, 23.42], [2.44, 0.53, 22.85], [2.43, 3.19, 22.49], [0.69, 1.83, 21.87], [7.37, 3.98, 21.8], [0.75, 5.98, 21.23], [3.1, 1.59, 21.01], [1.76, 3.73, 20.43], [3.98, 3.62, 20.23], [7.44, 2.32, 19.72], [2.37, 8.57, 31.75], [5.67, 3.62, 31.16], [4.87, 5.71, 31.21], [5.71, 7.71, 30.52], [3.17, 6.91, 30.34], [6.72, 5.49, 29.59], [4.02, 8.99, 29.81], [4.93, 4.07, 29.07], [4.9, 6.72, 28.71], [3.17, 5.35, 28.1], [2.44, 7.46, 28.13], [3.19, 9.51, 27.45], [5.66, 5.13, 27.2], [4.23, 7.25, 26.55], [6.47, 7.25, 26.55], [2.44, 5.83, 25.98], [2.44, 8.46, 25.59], [5.67, 3.59, 24.97], [4.92, 5.72, 24.98], [5.67, 7.76, 24.33], [3.17, 6.89, 24.08], [6.7, 5.49, 23.42], [3.98, 9.01, 23.41], [4.93, 4.07, 22.82], [4.91, 6.73, 22.43], [3.19, 5.36, 21.87], [2.42, 7.49, 21.8], [3.2, 9.52, 21.23], [5.6, 5.14, 20.94], [4.22, 7.32, 20.27], [6.48, 7.24, 20.37], [2.66, 5.79, 19.72]], "largest_force_eV_per_A": 0.016}, "notes_on_the_results": {"warnings": ["The joined cell has rearranged, moving an atom of Cu in Cu₃Au by 1.4 Å, and another search could end elsewhere."]}, "run_times": ["structure search with the learned potential PET-MAD and D3 (176 atoms): 272 s on 16 vCPUs (AMD EPYC).", "r²SCAN+rVV10 relaxation of a slab in our DFT code, 5 runs (80 to 176 atoms): 79 to 592 s each on 16 vCPUs (Intel Xeon).", "r²SCAN+rVV10 single point of a slab in our DFT code, 5 runs (80 to 176 atoms): 82 to 650 s each on 16 vCPUs (AMD EPYC, Intel Xeon)."]}